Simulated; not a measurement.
{"formula": "Cr4O3F9", "space_group": "P1", "property": "Bader charges", "method": {"name": "r²SCAN+U (U = 1 eV on Cr), with Bader's analysis of the density", "program": "our DFT code", "known_error": "In our tests on over 100 crystals, our DFT code's and VASP's mean charges of an element differed by 0.01 e in the median, and by about 0.3 e at most, in perchlorates, where our DFT code's match a calculation with all the electrons."}, "notes": ["Sites are numbered by element in the order of the structure's list, and are given only where an element's atoms differ by 0.05 e or more.", "A Bader charge is not an oxidation state: in a salt it's usually smaller, and in an alloy it also counts how the atoms share the space.", "Our own script averages the atoms' charges, and gives any maximum of the density on a bond between two like atoms of a non-metal or metalloid to those atoms.", "The remaining notes are on the crystal's structure and ground state.", "In our tests on five chlorides and bromides, the gap in r²SCAN with a U was up to 1.5 eV too narrow. We have tested no fluoride, whose gap may be several eV too narrow.", "r²SCAN+U can choose the wrong magnetic order, or give one to a crystal that really has none."], "caution": "The crystal's structure or ground state is in some doubt; see the notes after the results.", "structure": {"cell": {"a": 4.86, "b": 5.187, "c": 8.553, "alpha": 73.17, "beta": 89.48, "gamma": 62.45}, "sites": [["Cr", "1a", 0, 0, 0], ["Cr", "1a", 0.2131, 0.509, 0.7342], ["Cr", "1a", 0.5196, 0.9968, 0.4984], ["Cr", "1a", 0.7719, 0.519, 0.2398], ["O", "1a", 0.0933, 0.2598, 0.8213], ["O", "1a", 0.9428, 0.7658, 0.1816], ["O", "1a", 0.9575, 0.7583, 0.565], ["F", "1a", 0.0191, 0.2515, 0.1231], ["F", "1a", 0.0733, 0.2557, 0.4341], ["F", "1a", 0.4466, 0.7455, 0.6878], ["F", "1a", 0.4489, 0.7519, 0.0546], ["F", "1a", 0.5005, 0.2601, 0.6214], ["F", "1a", 0.5115, 0.7518, 0.3715], ["F", "1a", 0.5718, 0.2722, 0.9274], ["F", "1a", 0.5745, 0.2591, 0.3079], ["F", "1a", 0.9927, 0.7615, 0.8672]], "relaxed_in": "r²SCAN+U (U = 1 eV on Cr)", "starting_structure": "a calculated one from the Alexandria database"}, "values": {"mean_charges_e": {"Cr": 2.16, "O": -0.81, "F": -0.69}, "charges_of_unlike_sites_e": {"Cr1": 2.15, "Cr2": 2.26, "Cr3": 2.1, "Cr4": 2.14}, "mean_basin_volumes_Å3": {"Cr": 7.0, "O": 13.2, "F": 12.6}}, "ground_state": {"method": "r²SCAN+U", "program": "our DFT code", "energy_above_hull_meV_per_atom": 86, "magnetic_order": "ferromagnetic", "kind_of_order_is_decided_in_this_method": false}, "notes_on_the_results": {"notes": ["The remaining notes are on the crystal's structure and ground state.", "The magnetic order is undecided, since the lowest states are too close to rank with confidence."]}, "run_times": {"this_property": ["Our DFT code, r²SCAN+U single point with Bader charges (16 atoms, 224 k-points, spin-polarised): 79 s on 16 vCPUs (AMD EPYC)."]}}